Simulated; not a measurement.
{"formula": "NiRh2Cu", "space_group": "Pmm2", "property": "magnetocrystalline anisotropy and orbital moments", "method": {"name": "r²SCAN with spin–orbit coupling, in the projected form, by second variation, summed by tetrahedra", "program": "dft", "known_error": "On 20 ferromagnetic metals in our tests, given their measured structures and orders, it had the measured easy direction for 16 and the anisotropy constant within a factor of two for 10, but another order can reverse its sign. r²SCAN has no unique form for spins that can tilt. On 60 random magnets with small cells, in the DFT code but with smearing, older PAW data and coarser k-meshes, the spin–orbit part in its multicollinear form, which we trust less, differed from the projected form's by a median of 21%, and had the other sign for 6. In the projected form, second variation came within 10% of self-consistent runs for 56 of the 58 of those that had both."}, "notes": ["The anisotropy field is 2K/M, the magnetic hardness is √(K/μ₀M²), and the bound on the energy product is for a coercivity as large as that field.", "The anisotropy is for 0 K, and includes the dipolar energy. We haven't tested the orbital moments against measurements.", "An element's sites are numbered as they come in the structure.", "The remaining notes are on the crystal's structure and ground state.", "r²SCAN can give a metal moments that are too large, or that the real one lacks, and can choose the wrong order."], "caution": "The crystal's structure or ground state is in some doubt; see the notes after the results.", "values": {"anisotropy_constant_MJ_per_m3": 0.5, "anisotropy_energy_meV_per_magnetic_atom": 0.052, "easy_axis": "b", "hard_axis": "a", "direction_is_clear_of_the_k_point_error": true, "anisotropy_field_T": 2.4, "magnetic_hardness_parameter": 1.52, "bound_on_the_energy_product_kJ_per_m3": 54, "spin_magnetisation_T": 0.52, "orbital_moments_μB": {"spins along b": {"Ni": 0.06, "Rh1": 0.039, "Rh2": 0.055, "Cu": 0.004}, "spins along c": {"Ni": 0.058, "Rh1": 0.039, "Rh2": 0.044, "Cu": 0.005}}}, "structure": {"cell": {"a": 2.65, "b": 3.669, "c": 5.185}, "sites": [["Ni", "1a", 0, 0, 0], ["Rh", "1a", 0, 0, 0.4898], ["Rh", "1d", 0.5, 0.5, 0.749], ["Cu", "1d", 0.5, 0.5, 0.2355]], "relaxed_in": "r²SCAN", "starting_structure": "a calculated one from the Alexandria database"}, "ground_state": {"method": "r²SCAN", "program": "dft", "energy_above_hull_meV_per_atom": 69, "magnetic_order": "ferromagnetic"}, "notes_on_the_results": {"notes": ["Spin–orbit coupling is added to the collinear state by second variation. In r²SCAN the spin moments within atomic spheres are Ni 0.86, Rh1 0.64, Rh2 0.76, Cu 0.10 μB. The magnetic atoms are taken to be those of Ni, Rh1 and Rh2.", "The easiest direction is b. Spins along c cost 0.052 meV per magnetic atom more, and along a, the hardest, 0.249. The barrier between the first two is K = 0.50 MJ/m³, to within about 0.09 from the k-points and how they are summed.", "In meV per magnetic atom, the energy along c less that along b is made of +0.066 from spin–orbit coupling in second variation with smearing, −0.014 from removing the smearing and +0.000 from the dipolar fields between the atoms (without a sample's shape). Half the change in each element's spin–orbit energy is Ni +0.050, Rh +0.002, Cu +0.016. That splits what two elements cause together equally between them, and would add up to the first part if second order were exact.", "Orbital moments are means over a site's atoms, projected on orthogonalised (Löwdin) atomic orbitals, in second variation, and positive where parallel to the atom's spin.", "The dipolar part is summed over the spin density of the run without spin–orbit coupling. It leaves out each atom's field on itself, taking an atom to be all the points that lie nearest to it.", "In its projected form, r²SCAN sees the spin density only along the direction that is being tested, so a tilt of the spins away from that direction has no exchange field.", "The finest k-mesh has 24,192 points. The directions' energies are summed on it by tetrahedra, which have no smearing but converge more slowly with the k-mesh. The density, the spin and orbital moments and the elements' shares have a Gaussian smearing of 0.1 eV. The PAW data and the cutoff, of 528 eV, are the defaults of the DFT code.", "The remaining notes are on the crystal's structure and ground state.", "The ground state leaves out spin–orbit coupling, which is strong on Rh, and can change or remove the moments, and with them the order and any gap."]}, "run_times": {"this_property": ["r²SCAN single point (4 atoms, 896 k-points, spin-polarised): 29 s on 4 vCPUs (Intel Xeon).", "NumPy and SciPy, dipolar sum over the spin density: 1 s on 4 vCPUs (Intel Xeon).", "r²SCAN single point with force-theorem magnetic anisotropy, continued from the converged state, 2 runs (4 atoms, 896 k-points, spin-polarised): 3.5 min (7,168-point k-mesh for the non-self-consistent bands) and 7.3 min (24,192-point k-mesh for the non-self-consistent bands) on 4 vCPUs (Intel Xeon).", "Together these used 45 vCPU-minutes."]}}